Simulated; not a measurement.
{"property": "core-level binding energies and their shifts (XPS)", "surface": "bare Ge(100), with buckled dimers (p(2×2))", "species": "SiCl4 (silicon tetrachloride), after a reaction on the surface. It is split into Cl3Si (bonded to the surface's Ge) and Cl (bonded to the surface's Ge). Within the adsorbate 1 Si–Cl bond opened.", "structure_from": "r²SCAN+rVV10 in our DFT code relaxed it, after a search with a learned potential. That search was for the whole adsorbate and met this product on the way, so other products may lie lower, and the barrier to it wasn't calculated. In that functional it lies at -1.75 eV from the clean slab and the free adsorbate.", "series": ["Core levels of the products of the adsorption of the chlorosilanes on bare Ge(100), with buckled dimers (p(2×2)), changing the number of Cl", "Core levels of the products of the adsorption of the methylchlorosilanes on bare Ge(100), with buckled dimers (p(2×2)), changing the number of Cl", "Core levels of the products of the adsorption of the compounds SiX4 on bare Ge(100), with buckled dimers (p(2×2)), changing the ligands", "Core levels of the products of the adsorption of the compounds MCl4 on bare Ge(100), with buckled dimers (p(2×2)), changing the central atom M", "Core levels of the products of the adsorption of SiCl4 on the bare (100) faces of group IV, changing the crystal", "Core levels of the products of the adsorption of SiCl4 on Ge(100), changing how the surface is ended"], "slab": "The slab was cut from the bulk crystal, with 7 atomic layers and an H-capped back. The lowest 2 layers and their H are held. Here its cell has 56 Ge, 16 H, Si and 4 Cl in all, on 1.28 nm², which makes 0.78 of the added species per nm². The p(2×2) buckling stands in for the real face's closely related c(4×2).", "definition": "A binding energy is the energy that takes one electron out of that atom's core shell, with the other electrons relaxed and the nuclei held, as in the main line of an X-ray photoelectron spectrum (XPS). It counts from the clean face's vacuum level, with the substrate's own lines held where they are on the clean face, as spectra are aligned in practice. A measured spectrum counts from the sample's Fermi level, and so lies several eV lower, so it's the distances between the lines here, the substrate's included, that compare with one. A shift is this line less the other, so that a positive one is a higher binding energy. Its initial-state part is the change in the depth of the shell's Kohn–Sham level without a hole, and its final-state part is the rest, which is negative where the hole is better screened. Satellites, multiplets and vibrations are left out.", "method": "Plane-wave PAW DFT in VASP 6.6.1, in r²SCAN, HSE06 and PBEsol, all on that one structure, with a cutoff of 450 eV, real-space projectors, Gaussian smearing of 0.05 eV, a shifted 2×2 mesh, and the Coulomb kernel cut off across the vacuum. The PAW files are Ge_d, H, Si_GW and Cl_GW. Each energy is the difference of two self-consistent total energies, with and without the hole (ΔSCF). The hole is spherical and has no spin, and the rest of the core is frozen. The runs have no spin. The electron leaves the slab. Our own classical correction turns the thin slab, with a hole in every cell, into a thick solid with one hole. It treats the hole as a charge in a layered dielectric (after Komsa and Pasquarello, Phys. Rev. Lett. 110, 095505, 2013), whose permittivity is the slab's own answer to a field in r²SCAN. With a hole the bands' fillings are held, with few or no empty bands, so VASP's warnings of too few bands and of their order are expected. The energy is minimised until a step gains under 3 meV, or for at most 16 steps (twice, if those still gain over 30), in PBEsol from the ground state's orbitals, and then in each other functional from the last one's. That aims at the state which grows out of the ground state, though where the hole pulls an empty level down, electrons can drift into it. Ge's 3d shell is in the valence, so a hole in its 3p shell stands in for one in 3d. HSE06 took one point of that mesh, plus r²SCAN's change from there to the whole mesh. Charges are Bader's, from critic2, and count the hole's own. They're only a rough guide to a shift, since a hole makes its atom's basin swell, and the border between two atoms of one element moves easily. So a species' gain of Bader electrons overstates what the hole draws from the slab, most of all where its atom is bonded to the surface. A bond here is a distance within about 0.4 Å of the sum of two covalent radii.", "scale": "The calculation gives only differences, so each functional is made to match one measured line of each element, which no shift depends on: Si 2p3/2 at 107.1 eV in SiH4 gas (our estimate from the 107.3 eV that Ozaki et al., 2016 give for Si 2p, which we take for the doublet's centre); Cl 2p3/2 at 207.39 eV in HCl gas (as given by Beach, 1985); Ge 3d5/2 at 36.85 eV in GeH4 gas (our estimate from the unresolved doublet's 36.9 eV in Perry and Jolly, 1973, on a later calibration).", "known_errors": "Our lab check was on bare and ended faces of Si, Ge, diamond and SiC, small organic molecules on Si and Ge, and bare III–V faces. r²SCAN missed 31 measured shifts between two lines of one element in one sample by 0.12 eV on average, or 25% of their mean size (HSE06 by 0.12 eV and PBEsol by 0.14 eV), and by 0.6 at most, and had the right sign in 24 of the 25 of 0.2 eV or more. It missed 6 distances between lines of unlike elements by 0.17 eV on average, or 0.06% (HSE06 by 0.16 eV and PBEsol by 0.24 eV), and by 0.3 at most. In a change of those from one species or surface to another it missed by 0.23 eV, or 25% of the changes' mean size. That met our own marks. It had no case like this one, with such a species on this sort of substrate, so these values' errors may be larger. On the molecules by which we chose the PAW files, r²SCAN's shifts differed on average from those of all-electron PySCF, whose whole core relaxes, by 0.18 eV for Si (7%; 6 molecules; 0.11 eV in the final-state part alone), 0.09 eV for Cl (3%; 7 molecules; 0.03 eV in the final-state part alone) and 0.04 eV for Ge (1%; 5 molecules; 0.10 eV in the final-state part alone). In tests on a few insulators and semiconductors, a line moved by 0.03 eV on average and 0.16 at most with the holes twice as far apart, at the same coverage (21 holes, in PBEsol); by 0.03 eV on average and 0.10 at most with a thicker slab (9 holes, in PBEsol); by 0.01 eV on average and 0.08 at most with a finer k-mesh (15 holes, in PBEsol); by 0.03 eV on average and 0.13 at most with a cutoff of 600 eV and exact projectors (9 holes, in r²SCAN). No shift of a surface species from a free molecule was checked against measurements, and such a one also has the error of the face's vacuum level. The lines are for this coverage, and include the field of the species in the other cells. In three PBEsol tests outside metals, a quarter of the coverage moved a line by 0.14 to 0.37 eV, or 14 to 27% of the species' change to the vacuum level. A line also depends on its structure: bonds 0.02 Å shorter moved one molecule's Hf 4f by 0.22 eV.", "substrate": {"about": "Its own lines are of a hole on one atom near the clean slab's middle, which is only 4 Å under its outermost atoms, moved by their initial-state shifts to the mean of that element's atoms there.", "binding_energy_eV": {"Ge 3d5/2": {"r²SCAN": 33.8, "HSE06": 33.82, "PBEsol": 33.82}}, "standard_deviation_of_those_atoms'_levels_in_r²SCAN_eV": {"Ge": 0.07}, "electronic_permittivity_in_the_slab's_middle_in_r²SCAN": 15.7, "change_of_the_vacuum_level_from_the_clean_face's_in_r²SCAN_eV": 0.43}, "lines": [{"line": "Si 2p3/2", "atom": "Si1", "which_is": "Si in Cl3Si, bonded to 3 Cl, and to Ge of the surface", "atoms_like_it_with_itself": 1, "bond_lengths_ang": {"Cl": [2.04, 2.04, 2.06], "surface Ge": [2.35]}, "height_over_the_clean_face's_outermost_heavy_atom_ang": 1.7, "binding_energy_eV": {"r²SCAN": 107.08, "HSE06": 107.14, "PBEsol": 106.89}, "shifts": [{"from": "free SiCl4's Si bonded to 4 Cl", "eV": {"r²SCAN": -3.12, "HSE06": -3.13, "PBEsol": -3.1}, "initial-state_part_in_r²SCAN_eV": -0.95, "final-state_part_in_r²SCAN_eV": -2.17}], "in_r²SCAN": {"bader_charge_without_and_with_the_hole_e": [2.18, 1.53], "species'_gain_of_bader_electrons_with_the_hole": 0.66, "correction_for_the_hole's_images_already_included_eV": 2.61}}, {"line": "Cl 2p3/2", "atom": "Cl2", "which_is": "Cl, bonded to Ge of the surface", "atoms_like_it_with_itself": 1, "bond_lengths_ang": {"surface Ge": [2.19]}, "height_over_the_clean_face's_outermost_heavy_atom_ang": 1.6, "binding_energy_eV": {"r²SCAN": 203.08, "HSE06": 203.03, "PBEsol": 203.05}, "shifts": [{"from": "free SiCl4's Cl bonded to Si", "eV": {"r²SCAN": -3.64, "HSE06": -3.69, "PBEsol": -3.64}, "initial-state_part_in_r²SCAN_eV": -1.23, "final-state_part_in_r²SCAN_eV": -2.41}], "in_r²SCAN": {"bader_charge_without_and_with_the_hole_e": [-0.56, 0.07], "species'_gain_of_bader_electrons_with_the_hole": 0.29, "correction_for_the_hole's_images_already_included_eV": 2.49}}, {"line": "Cl 2p3/2", "atom": "Cl3", "which_is": "Cl in Cl3Si, bonded to Si", "atoms_like_it_with_itself": 3, "bond_lengths_ang": {"Si": [2.04]}, "height_over_the_clean_face's_outermost_heavy_atom_ang": 2.7, "binding_energy_eV": {"r²SCAN": 204.56, "HSE06": 204.52, "PBEsol": 204.46}, "shifts": [{"from": "free SiCl4's Cl bonded to Si", "eV": {"r²SCAN": -2.16, "HSE06": -2.2, "PBEsol": -2.23}, "initial-state_part_in_r²SCAN_eV": -0.38, "final-state_part_in_r²SCAN_eV": -1.78}], "in_r²SCAN": {"bader_charge_without_and_with_the_hole_e": [-0.73, 0.01], "species'_gain_of_bader_electrons_with_the_hole": 0.37, "range_of_the_like_atoms'_initial-state_shifts_from_this_one_eV": [0.0, 0.07], "correction_for_the_hole's_images_already_included_eV": 2.77}}, {"line": "Ge 3d5/2", "atom": "Ge4", "which_is": "surface Ge bonded to 3 Ge, and to Cl of the species", "atoms_like_it_with_itself": 1, "bond_lengths_ang": {"Ge": [2.46, 2.46, 2.51], "species Cl": [2.19]}, "height_over_the_clean_face's_outermost_heavy_atom_ang": -0.5, "binding_energy_eV": {"r²SCAN": 34.29, "HSE06": 34.35, "PBEsol": 34.26}, "shifts": [{"from": "the substrate's own line", "eV": {"r²SCAN": 0.49, "HSE06": 0.52, "PBEsol": 0.44}, "initial-state_part_in_r²SCAN_eV": 0.28, "final-state_part_in_r²SCAN_eV": 0.21}], "in_r²SCAN": {"bader_charge_without_and_with_the_hole_e": [0.45, 0.19], "correction_for_the_hole's_images_already_included_eV": 2.29}}, {"line": "Ge 3d5/2", "atom": "Ge5", "which_is": "surface Ge bonded to 3 Ge, and to Si of the species", "atoms_like_it_with_itself": 1, "bond_lengths_ang": {"Ge": [2.45, 2.45, 2.51], "species Si": [2.35]}, "height_over_the_clean_face's_outermost_heavy_atom_ang": -0.5, "binding_energy_eV": {"r²SCAN": 33.91, "HSE06": 33.98, "PBEsol": 33.93}, "shifts": [{"from": "the substrate's own line", "eV": {"r²SCAN": 0.12, "HSE06": 0.16, "PBEsol": 0.1}, "initial-state_part_in_r²SCAN_eV": 0.02, "final-state_part_in_r²SCAN_eV": 0.1}], "in_r²SCAN": {"bader_charge_without_and_with_the_hole_e": [-0.06, -0.56], "correction_for_the_hole's_images_already_included_eV": 2.31}}], "agreement_of_the_functionals": {"shifts_whose_sign_they_agree_on": 5, "shifts_whose_sign_they_disagree_on": 0, "their_mean_span": "0.06 eV, or 3% of the shifts' mean size"}, "clean_face's_top_atoms'_binding_energies_in_r²SCAN_eV": ["Ge bonded to 3 Ge, 0.0 Å deep: 33.29", "Ge bonded to 4 Ge, 1.6 Å deep: 33.65", "Ge bonded to 3 Ge, 0.8 Å deep: 33.86"], "structure": {"about": "In Å, with z along the outward normal. The atoms with lines are numbered, and the rest of the species and the slab's nearest atoms follow.", "cell_ang": [[11.313, 0.0, 0.0], [0.0, 11.313, 0.0], [0.0, 0.0, 23.0]], "atoms": ["Si1 0.00 0.00 0.00", "Cl2 2.88 -2.90 -0.10", "Cl3 1.57 0.79 1.04", "Ge4 2.44 -2.45 -2.20", "Ge5 0.66 -0.67 -2.16", "Cl -1.45 1.46 -0.15", "Cl -0.81 -1.56 1.05", "Ge 1.56 1.26 -3.37", "Ge -1.27 -1.57 -3.36", "Ge 1.32 -4.36 -3.29", "Ge 4.34 -1.34 -3.29"]}, "run_times": ["the ground state of a slab in VASP, in PBEsol and then r²SCAN, with its answer to a field (77 atoms): 959 s on 16 vCPUs (Intel Xeon).", "the ground state of a slab in VASP, in PBEsol and then r²SCAN and then HSE06 (77 atoms): 2,070 s on 16 vCPUs (AMD EPYC).", "a core hole of a slab in VASP, in PBEsol and then r²SCAN, 5 runs (77 atoms): 554 to 786 s each on 16 vCPUs (AMD EPYC, Intel Xeon).", "a core hole of a slab in VASP, in PBEsol and then r²SCAN and then HSE06, 5 runs (77 atoms): 1,071 to 2,214 s each on 16 vCPUs (AMD EPYC, Intel Xeon)."]}